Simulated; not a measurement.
{"formula": "Ti5RhSb2", "space_group": "I4/mcm", "property": "a calculation that gave no result", "of": {"calculation": "small strains"}, "method": {"name": "small strains, for the crystal as relaxed in r²SCAN", "program": "The DFT code for the ground state"}, "caution": "The crystal's structure or ground state is in some doubt; see the notes after the results.", "structure": {"cell": {"a": 10.449, "c": 5.241}, "sites": [["Ti", "4b", 0, 0.5, 0.25], ["Ti", "16k", 0.0731, 0.2104, 0], ["Rh", "4a", 0, 0, 0.25], ["Sb", "8h", 0.1632, 0.6632, 0]], "relaxed_in": "r²SCAN", "starting_structure": "a calculated one from the Materials Project"}, "ground_state": {"method": "r²SCAN", "program": "dft", "energy_above_hull_meV_per_atom": 49, "magnetic_order": "antiferromagnetic"}, "notes_on_the_results": {"notes": ["A strained cell's electrons did not reach self-consistency.", "The remaining notes are on the crystal's structure and ground state.", "DFT often gives a metal weak moments that the real one lacks, so this one's may not be real."]}, "run_times": {"this_calculation": ["r²SCAN relaxation in a fixed cell for the elastic constants, 3 runs (32 atoms, 432 k-points, spin-polarised, 11 steps): 40 to 57 min each on 32 vCPUs (AMD EPYC), summing to 2.5 h.", "r²SCAN relaxation in a fixed cell for the elastic constants, with its SCF unconverged, 4 runs (32 atoms, 432 k-points, spin-polarised): 19 to 58 min each on 16 vCPUs (AMD EPYC), summing to 2.2 h.", "Together these used 114 vCPU-hours."]}}